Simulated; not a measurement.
{"step": "SiBr3I* → SiBr3* + I*", "face": "NbSi₂(10-12)", "about": "Part of a network of reactions for the thermal atomic layer deposition of NbSi2 on itself. The slab was cut from the crystal at rev-vdW-DF2's lattice (a = 4.810, c = 6.607 Å), and is 7.6 Å thick, with its lowest 52% of atoms held and Si outermost. In rev-vdW-DF2 it had the lowest surface energy, by only 1 to 3%, of 24 endings of 6 low-index faces that aren't polar, each in its smallest cell, at chemical potentials midway between those of the film's equilibria with its two neighbouring solids. In rev-vdW-DF2's tests of this slab with Cl, CO and an adatom, a finer k-mesh than the energies' moved an energy of adsorption by up to 0.006 eV (0.5%), a wider cell (where the site was the same) by 0.01 eV (1.0%), and more held layers by 0.03 eV (2.5%), where the percentages are of those energies' mean size.", "method": "Plane-wave PAW DFT in our DFT code. rev-vdW-DF2 made the structures and vibrations, from starts that learned potentials proposed, and r²SCAN+rVV10, optB88-vdW and RPBE are single points on those structures. optB88-vdW is close kin to rev-vdW-DF2, so their agreement shows little, and RPBE has no dispersion, so it binds large fragments too weakly. A star marks what is adsorbed. Each fragment is alone in its cell on a clean face, where a film that grows is crowded and rough. Energies are electronic, with no zero-point energy unless they say so. The slab is Nb27Si60, with its lowest 45 atoms held, in a cell of 1.53 nm² by 27.5 Å, with a dipole correction. Its k-mesh is 2×2 shifted for structures and 3×3 shifted for energies, which are extrapolated from a Gaussian smearing of 0.2 eV. Each energy had a search for lower electronic states. rev-vdW-DF2's also tested for a magnet, and the other methods have spin only where it found one. Wavenumbers are with the slab held still, so by the reduced mass the stretch of a bond to one of its atoms is too low, by up to about half where that atom is much the lighter. Reactants and products are each at their lowest found, and apart, from runs that aren't among those timed here. For a metal complex that any cycle doses, a whole silane, H2, O2, O3 and N2O, that is only among the forms in which it lands from the gas. Free molecules and solids were relaxed in rev-vdW-DF2 too, in cells and meshes of their own, and each method has one cutoff for them and the slab. Atoms count as bonded within 1.22 times the sum of their covalent radii plus 0.1 Å, and hollows of different stacking aren't told apart.", "search": "The learned potential PET-MAD began 18 scans and 40 guesses with the bonds half made, and refined the lowest, which it also tried at 24 other places. Another learned potential climbed from 32 copies of the lowest tops. DFT tried 4 of the lowest paths, and a lower one may exist. Moves between sites and conformers are taken to be faster than the step. One calculator jumped between all these structures, which is the likely cause of any warning on its trajectory's energy.", "known_errors": ["Against 15 barriers of small molecules on Ru, Rh, Ir and NiAl, derived from measurements (three are those of functionals that match molecular beams, one of them RPBE), the mean absolute error was 0.41 eV (46% of the mean size) in rev-vdW-DF2, 0.50 (55%) in r²SCAN+rVV10, 0.35 (39%) in optB88-vdW and 0.16 (18%) in RPBE. On average rev-vdW-DF2 put the 7 from the gas 0.56 eV (77%) too low, the 5 splittings on the surface 0.29 eV (31%) too low and the 3 recombinations 0.28 eV (22%) too high. In rev-vdW-DF2, 29 differences between them of over 0.2 eV (0.87 on average) were 58% off, and 86% had the right sign. So rev-vdW-DF2 missed our pass mark (0.2 eV and 25%, with differences under 50% off and 85% right in sign). RPBE met it. Trends between faces are barely tested. No measured case had a halogen, a precursor or a large ligand, or was on Mo or a silicide.", "A random 162 steps were searched again on PET-MAD alone, about three times as hard and from another seed. In rev-vdW-DF2 its top was over 0.1 eV lower (about 14% of a typical barrier) in 24, and that much higher in 11. Only 10 of the lower ones were converged saddles that lead to the products, and those were at most 0.5 eV lower.", "As a test of the program alone, VASP made r²SCAN+rVV10 single points on the same structures for 1099 steps of smaller fragments without spin. Its barriers differed from our DFT code's by a mean 0.004 eV (0.6% of their mean size), and by at most 0.03."], "outcome": "The top is a saddle that was converged on DFT's forces, with a negative curvature along its mode. DFT relaxations from its two sides gave the structures before and after it. Those could stop at 0.05 eV/Å, so either may be a shelf and no true minimum.", "top_above_the_reactants_eV": {"rev-vdW-DF2": 0.09, "r²SCAN+rVV10": 0.24, "optB88-vdW": 0.09, "RPBE": 0.19, "range": "0.15 eV, 98% of their mean size (0.15 eV without RPBE)"}, "top_above_the_free_molecule_eV": {"rev-vdW-DF2": -0.6, "r²SCAN+rVV10": -0.42, "optB88-vdW": -0.66, "RPBE": 0.5, "range": "1.16 eV, 213% of their mean size (0.24 eV without RPBE)", "signs": "differ, but only by RPBE's"}, "reaction_energy_eV": {"rev-vdW-DF2": -1.57, "r²SCAN+rVV10": -1.57, "optB88-vdW": -1.49, "RPBE": -1.18, "range": "0.39 eV, 27% of their mean size (0.08 eV without RPBE)", "signs": "agree"}, "rates": {"about": "By transition-state theory, at kT/h over the highest in free energy of the top and the two sides, with no tunnelling, diffusion or count of equivalent paths. Where two fragments meet, a constant is per site, and is to be multiplied by both coverages. The adsorbate's atoms vibrate harmonically on a rigid slab, with imaginary modes and those under 50 cm⁻¹ raised to that, which understates the entropy of what is loosely bound.", "°C": [200, 300, 400], "forward": {"rev-vdW-DF2_zero_point_change_to_the_top_eV": -0.02, "rev-vdW-DF2_prefactor_over_the_top_at_300_°C_per_s": "4.1e+12", "log10_rate_constant_per_s": {"rev-vdW-DF2": [11.9, 12.0, 12.1], "r²SCAN+rVV10": [10.3, 10.7, 11.0], "optB88-vdW": [11.9, 12.0, 12.1], "RPBE": [10.8, 11.1, 11.4], "range": [1.6, 1.3, 1.1], "range_without_RPBE": [1.6, 1.3, 1.1]}}, "backward": {"rev-vdW-DF2_zero_point_change_to_the_top_eV": -0.01, "rev-vdW-DF2_prefactor_over_the_top_at_300_°C_per_s": "5.5e+12", "log10_rate_constant_per_s": {"rev-vdW-DF2": [-4.9, -1.8, 0.4], "r²SCAN+rVV10": [-6.5, -3.1, -0.7], "optB88-vdW": [-4.0, -1.0, 1.0], "RPBE": [-1.8, 0.7, 2.5], "range": [4.7, 3.8, 3.2], "range_without_RPBE": [2.5, 2.1, 1.7]}}, "from_the_gas": {"about": "Of an ideal gas that is trapped at every collision, and then either leaves or takes this step, on 15 sites a nm².", "collisions_per_site_and_s_at_10_Pa": [4100.0, 3700.0, 3400.0], "log10_chance_per_collision": {"rev-vdW-DF2": [0.0, -0.1, -0.3], "r²SCAN+rVV10": [-0.6, -1.1, -1.5], "optB88-vdW": [0.0, 0.0, -0.2], "RPBE": [-10.3, -9.1, -8.3], "range": [10.3, 9.1, 8.1], "range_without_RPBE": [0.6, 1.1, 1.3]}}}, "in_rev-vdW-DF2": {"apart": {"SiBr3I*": "I to 1 Nb and 1 Si", "SiBr3*": "Si to 1 Nb; Br to 1 Nb", "I*": "I to 1 Nb and 1 Si"}, "along_the_path": {"before": {"eV_against_the_top_on_the_structures_mesh": -0.08, "parting_Si2–I5_Å": 2.58, "bonded": "I to 1 Nb and 1 Si"}, "top": {"eV_against_the_top_on_the_structures_mesh": 0.0, "parting_Si2–I5_Å": 2.87, "bonded": "Br to 1 Si; I to 1 Nb and 1 Si"}, "after": {"eV_against_the_top_on_the_structures_mesh": -0.16, "parting_Si2–I5_Å": 3.65, "bonded": "Br to 1 Si; I to 1 Nb and 1 Si"}}, "at_the_top": {"bonds_to_the_slab_Å": {"Br4–Si(s)": [2.83], "I5–Si(s)": [2.76], "I5–Nb(s)": [2.91]}, "own_bonds_Å": {"Br1–Si2": 2.28, "Si2–Br3": 2.26, "Si2–Br4": 2.37, "Si2–I5": 2.87}, "bader_charge_e": -0.44, "bader_charges_e": {"Br1": -0.61, "Si2": 1.54, "Br3": -0.59, "Br4": -0.54, "I5": -0.24}, "work_function_eV": {"clean": 4.98, "with_it": 5.04}, "d_band_centre_of_the_bonded_atoms_when_clean_eV": 0.64, "largest_move_of_a_slab_atom_Å": 0.25, "wavenumbers_cm-1": "27i 19 25 32 35 48 56 71 88 95 108 132 290 358 408", "structure_Å": "Br1 0.00 0.00 2.83; Si2 -1.34 -1.67 3.61; Br3 -0.98 -1.96 5.83; Br4 -0.40 -3.61 2.63; I5 -3.76 -1.66 2.06; Si(s) -1.07 -3.00 -0.05; Nb(s) -2.87 -1.28 -0.68; Si(s) -5.28 -2.50 -0.08"}}, "notes": ["SiBr3I* is taken as it lands from the gas, with no full bond from its Si to the slab. A form with one may be much lower, and may be the one in which it lands on another face.", "In RPBE the reactant lies above the free molecule at this structure, so that method's rates here mean little."], "run_times": ["a search for a fragment's poses with the learned potential PET-MAD (92 atoms): 888 s on 16 vCPUs (Intel Xeon).", "a search for a step's saddles with the learned potential PET-MAD (92 atoms): 1,217 s on 16 vCPUs (Intel Xeon).", "rev-vdW-DF2 search for a saddle and its ends in our DFT code, with the learned potential PET-MAD choosing the steps, 2 runs (92 atoms): 435 to 953 s each on 16 vCPUs (AMD EPYC).", "rev-vdW-DF2 relaxation of a slab in our DFT code (87 atoms): 33 s on 16 vCPUs (AMD EPYC).", "rev-vdW-DF2 single point on a slab in our DFT code, with a search for lower electronic states, 3 runs (87 to 92 atoms): 26 to 355 s each on 16 vCPUs (AMD EPYC).", "r²SCAN+rVV10 single point on a slab in our DFT code, with a search for lower electronic states, 2 runs (87 to 92 atoms): 155 to 167 s each on 16 vCPUs (AMD EPYC).", "optB88-vdW single point on a slab in our DFT code, with a search for lower electronic states, 2 runs (87 to 92 atoms): 44 to 63 s each on 16 vCPUs (AMD EPYC).", "RPBE single point on a slab in our DFT code, with a search for lower electronic states, 2 runs (87 to 92 atoms): 49 to 78 s each on 16 vCPUs (AMD EPYC, Intel Xeon).", "searches for saddles and their ends with a learned potential, and not DFT (92 atoms): 19 s on one shared H100.", "rev-vdW-DF2 force constants of an adsorbate by finite differences in our DFT code (92 atoms): 561 s on 16 vCPUs (AMD EPYC)."]}